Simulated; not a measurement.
{"conductor": "NiAl (CsCl type)", "boundary": "Σ3 (112)[1-10] symmetric tilt boundary", "disorientation_deg": 60.0, "guest": "Ru in place of Ni", "series": ["The resistance that guests add to the Σ3 (112)[1-10] symmetric tilt boundary of NiAl (CsCl type)", "The resistance that Ru adds to conductors' grain boundaries"], "method": "Landauer transmission at zero bias between two semi-infinite perfect crystals, from plane-wave PAW DFT in our DFT code, in r²SCAN, PBEsol and LAK (the meta-GGA of Lebeda, Aschebrock and Kümmel), all on one structure. The junction's potential comes from a slab of 86 atoms, with about 15 Å or more of each crystal, k-points that span 38 Å or more, a Gaussian smearing of 0.1 eV and no search for lower electronic states. Each crystal's potential comes from a bulk run of its own. The plane waves fade out smoothly around 480 eV in r²SCAN, 360 eV in PBEsol and 570 eV in LAK. The conductance per area, G, is averaged over the electrons' energies at 300 K, with the atoms at rest, and is summed over 1,178 inequivalent k-points in r²SCAN, which the program refined. With G₁ and G₂ the perfect crystals' ballistic conductances, the specific resistance is 1/G − (1/G₁ + 1/G₂)/2, a formula that takes the arriving electrons' directions to be randomised. 1 fΩ m² is 10⁻¹⁵ Ω m². Those sizes and methods are of the cell with 4.98 guests per nm². The clean boundary has the same cutoffs, in its own repeat.", "structure_found_by": "The clean boundary is flat, ordered and at 0 K. 1,011 trials on interatomic potentials, ranked by the learned potential PET-MAD, proposed its forms, at the crystal's own composition. r²SCAN relaxed the best in a periodic bicrystal, whose boundaries are about 13 Å apart, and this is the lowest that ended soundly, or the simplest that ties with it. It was then set between two perfect crystals at r²SCAN's lattice, which were held at the offset of that bicrystal's grains, and r²SCAN relaxed the 20 Å between them again, in a slab with about 7 Å or more of each. At 1.24 guests per nm², a learned potential proposed the guest's sites, r²SCAN relaxed 4 of them, and the lowest sound one was taken. Each denser cell starts from that site in a smaller repeat, with no new search, so it needn't be the lowest form at its coverage, and whether it would form wasn't calculated. Every cell was relaxed as a bicrystal with guests at one of its two boundaries, whose grains could part and slide, and then between perfect crystals as the clean one was. The guests are an ordered array, and not a random one. The dilute guest had no moment over 0.1 μB, so no cell has spin.", "tests": "On 15 ordered grain boundaries in 11 conductors, 25 Å of each crystal in the slab changed the resistance by at most 0.5%. Relaxing a region about 10 Å thicker around each of those boundaries changed its resistance by at most 2%. As a second code, SIESTA with TBtrans repeated 200 of our smaller ordered boundaries in PBEsol, on the same structures and by the same formula. Of those, 95 had a guest, and 183 were drawn at random. It gave no result on 2 more. Our DFT code's whole resistance differed from SIESTA's by a median 1.3%, and by at most 20%. In seven null tests, in which the guest was the host's own atom in a shaken supercell, the resistance came within 1.5% of the clean boundary's, and our margin for a real change is twice that. Without the refined run, what the guests add in the main method moved by a median 0.2% of the clean boundary's resistance, and by at most 3%, in 51 cells of 19 cases. A null test at copper's coherent twin was then 3.6% off, so without that run the margin is 7% at a boundary that reflects under a tenth.", "lab_check": "We found no usable measurement of what a known amount of an impurity adds to a boundary's resistance. On elemental metals' clean boundaries this method missed its lab check, as in earlier studies, since real polycrystals resisted up to several times as much.", "the_dilute_site": {"about": "In r²SCAN, PBEsol and RPBE, on r²SCAN's structures, scaled to each method's lattice, at a fixed length and at 0 K. A negative energy favours the boundary over the guest's lowest such site in the bulk. In 20 tests, twice the area moved such an energy by about 0.04 eV on average (3 to 6% of the mean size), and by 0.2 eV at most. The lab check above isn't of these energies.", "sort": "in place of Ni", "distance_from_the_boundary's_plane_A": 0.0, "segregation_energy_eV": {"r²SCAN": -0.11, "PBEsol": -0.13, "RPBE": -0.11}}, "by_coverage": [{"guests_per_nm2": 1.24, "guests'_spacing_along_their_rows_and_between_those_A": [9.5, 8.5], "doubts": ["Some of these results are doubtful; see the notes after them."], "results": {"r²SCAN": {"specific_resistance_fOhm_m2": 0.391, "conductance_per_fOhm_m2": 0.743, "perfect_crystal's_ballistic_conductance_per_fOhm_m2": 1.05, "percent_of_channels_reflected": 29.0, "program's_estimate_of_the_k_sum's_error_in_the_conductance_percent": 0.6}, "PBEsol": {"specific_resistance_fOhm_m2": 0.378, "conductance_per_fOhm_m2": 0.7522, "perfect_crystal's_ballistic_conductance_per_fOhm_m2": 1.05, "percent_of_channels_reflected": 28.4, "program's_estimate_of_the_k_sum's_error_in_the_conductance_percent": 0.7}, "LAK": {"specific_resistance_fOhm_m2": 0.411, "conductance_per_fOhm_m2": 0.7312, "perfect_crystal's_ballistic_conductance_per_fOhm_m2": 1.05, "percent_of_channels_reflected": 30.1, "program's_estimate_of_the_k_sum's_error_in_the_conductance_percent": 0.7}}, "clean_boundary's_specific_resistance_fOhm_m2": {"r²SCAN": 0.291, "PBEsol": 0.281, "LAK": 0.306}, "added_resistance_fOhm_m2": {"r²SCAN": 0.1, "PBEsol": 0.097, "LAK": 0.105}, "added_as_percent_of_the_clean": {"r²SCAN": 34, "PBEsol": 35, "LAK": 34}, "agreement": "All 3 methods with a value have it raise the resistance, by 34% to 35%.", "in_r²SCAN": {"guest's_neighbours_within_1.25_times_its_shortest_bonds_A": {"Al": [2.5, 2.51, 2.55, 2.55, 2.56, 2.56, 2.56, 2.56], "Ni": [2.89, 2.89, 2.89, 2.89, 2.92, 2.92]}, "widening_over_the_clean_boundary_A": 0.03, "grains'_slide_from_the_start_A": 0.0, "largest_change_in_a_distance_under_3.5_A_from_the_start_A": 0.02, "guest's_Bader_charge_e": "left out, as the program doubted its basins"}, "notes_on_the_results": {"doubts": ["In r²SCAN and PBEsol and LAK this cell or the clean one lacks the second, refined self-consistent run, so their difference is less sure."]}}, {"guests_per_nm2": 2.49, "guests'_spacing_along_their_rows_and_between_those_A": [6.4, 6.3], "doubts": ["Some of these results are doubtful; see the notes after them."], "results": {"r²SCAN": {"specific_resistance_fOhm_m2": 0.47, "conductance_per_fOhm_m2": 0.702, "perfect_crystal's_ballistic_conductance_per_fOhm_m2": 1.05, "percent_of_channels_reflected": 33.0, "program's_estimate_of_the_k_sum's_error_in_the_conductance_percent": 0.6}, "PBEsol": {"specific_resistance_fOhm_m2": 0.457, "conductance_per_fOhm_m2": 0.7095, "perfect_crystal's_ballistic_conductance_per_fOhm_m2": 1.05, "percent_of_channels_reflected": 32.5, "program's_estimate_of_the_k_sum's_error_in_the_conductance_percent": 0.6}, "LAK": {"specific_resistance_fOhm_m2": 0.493, "conductance_per_fOhm_m2": 0.6897, "perfect_crystal's_ballistic_conductance_per_fOhm_m2": 1.05, "percent_of_channels_reflected": 34.0, "program's_estimate_of_the_k_sum's_error_in_the_conductance_percent": 0.6}}, "clean_boundary's_specific_resistance_fOhm_m2": {"r²SCAN": 0.291, "PBEsol": 0.281, "LAK": 0.306}, "added_resistance_fOhm_m2": {"r²SCAN": 0.179, "PBEsol": 0.177, "LAK": 0.187}, "added_as_percent_of_the_clean": {"r²SCAN": 62, "PBEsol": 63, "LAK": 61}, "agreement": "All 3 methods with a value have it raise the resistance, by 61% to 63%.", "in_r²SCAN": {"guest's_neighbours_within_1.25_times_its_shortest_bonds_A": {"Al": [2.5, 2.51, 2.56, 2.56, 2.56, 2.56, 2.56, 2.56], "Ni": [2.88, 2.88, 2.88, 2.88, 2.93, 2.93]}, "widening_over_the_clean_boundary_A": 0.05, "grains'_slide_from_the_start_A": 0.0, "largest_change_in_a_distance_under_3.5_A_from_the_start_A": 0.06, "guest's_Bader_charge_e": -3.29}, "notes_on_the_results": {"doubts": ["In r²SCAN and PBEsol and LAK this cell or the clean one lacks the second, refined self-consistent run, so their difference is less sure."]}}, {"guests_per_nm2": 4.98, "guests'_spacing_along_their_rows_and_between_those_A": [4.0, 5.0], "doubts": ["Some of these results are doubtful; see the notes after them."], "results": {"r²SCAN": {"specific_resistance_fOhm_m2": 0.666, "conductance_per_fOhm_m2": 0.6166, "perfect_crystal's_ballistic_conductance_per_fOhm_m2": 1.05, "percent_of_channels_reflected": 41.1, "program's_estimate_of_the_k_sum's_error_in_the_conductance_percent": 0.7}, "PBEsol": {"specific_resistance_fOhm_m2": 0.655, "conductance_per_fOhm_m2": 0.6222, "perfect_crystal's_ballistic_conductance_per_fOhm_m2": 1.05, "percent_of_channels_reflected": 40.7, "program's_estimate_of_the_k_sum's_error_in_the_conductance_percent": 0.6}, "LAK": {"specific_resistance_fOhm_m2": 0.69, "conductance_per_fOhm_m2": 0.6074, "perfect_crystal's_ballistic_conductance_per_fOhm_m2": 1.05, "percent_of_channels_reflected": 41.9, "program's_estimate_of_the_k_sum's_error_in_the_conductance_percent": 0.6}}, "clean_boundary's_specific_resistance_fOhm_m2": {"r²SCAN": 0.291, "PBEsol": 0.281, "LAK": 0.306}, "added_resistance_fOhm_m2": {"r²SCAN": 0.376, "PBEsol": 0.374, "LAK": 0.384}, "added_as_percent_of_the_clean": {"r²SCAN": 129, "PBEsol": 133, "LAK": 125}, "agreement": "All 3 methods with a value have it raise the resistance, by 125% to 133%.", "in_r²SCAN": {"guest's_neighbours_within_1.25_times_its_shortest_bonds_A": {"Al": [2.47, 2.49, 2.56, 2.56, 2.57, 2.57, 2.57, 2.57], "Ni": [2.88, 2.88, 2.88, 2.88, 2.95, 2.95]}, "widening_over_the_clean_boundary_A": 0.09, "grains'_slide_from_the_start_A": 0.01, "largest_change_in_a_distance_under_3.5_A_from_the_start_A": 0.07, "guest's_Bader_charge_e": -3.21}, "notes_on_the_results": {"doubts": ["In r²SCAN and PBEsol and LAK this cell or the clean one lacks the second, refined self-consistent run, so their difference is less sure."]}}], "the_boundary": {"about": "In r²SCAN, for the clean boundary in the periodic bicrystal. A bond joins unlike atoms within 3.1 Å. An atom is disturbed if its neighbours lie, as a root mean square, over a tenth of the shortest bond from their places in either grain.", "lattice_constants_A": [2.864, 2.864, 2.864], "energy_J_m2": 0.427, "excess_volume_A3_per_A2": 0.12, "repeat's_area_A2": 20.1, "the_boundary's_plane_is": "a mirror", "disturbed_atoms_per_nm2": 29.9, "net_bonds_missing_per_nm2": 10.0, "shortest_distances_A": {"bicrystal": {"Al–Al": 2.61, "Al–Ni": 2.43, "Ni–Ni": 2.52}, "bulk": {"Al–Al": 2.86, "Al–Ni": 2.48, "Ni–Ni": 2.86}}}, "structure_at_4.98_guests_per_nm2": {"guest's_place_among_the_atoms_between_counted_from_0": 17, "repeat_in_the_plane_A": [[4.05, 0.0, 0.0], [0.0, 4.9602, 0.0]], "lower_crystal": {"fills_the_heights_below_A": 2.981, "vectors_A": [[4.05, 0.0, 0.0], [0.0, 4.9602, 0.0], [-2.025, 1.6534, 1.1691]], "atoms_A": [["Ni", 3.038, 0.003, 4.735], ["Al", 3.038, 0.83, 7.073]]}, "atoms_between_A": [["Al", 1.013, 0.832, 3.567], ["Ni", 1.013, 3.312, 3.563], ["Al", 3.038, 2.487, 4.739], ["Ni", 3.038, 0.006, 4.731], ["Al", 1.013, 4.138, 5.906], ["Ni", 1.013, 1.663, 5.901], ["Al", 3.038, 0.821, 7.068], ["Ni", 3.038, 3.304, 7.084], ["Al", 1.013, 2.479, 8.252], ["Ni", 1.013, 4.946, 8.257], ["Ni", 3.038, 1.645, 9.381], ["Al", 3.038, 4.134, 9.423], ["Al", 1.013, 0.831, 10.583], ["Ni", 1.013, 3.329, 10.624], ["Al", 3.038, 2.484, 11.702], ["Ni", 3.038, 0.019, 11.733], ["Al", 1.013, 4.105, 13.023], ["Ru", 1.012, 1.615, 13.023], ["Ni", 3.037, 0.018, 14.312], ["Al", 3.037, 2.483, 14.343], ["Ni", 1.012, 3.329, 15.421], ["Al", 1.012, 0.831, 15.462], ["Al", 3.037, 4.133, 16.622], ["Ni", 3.037, 1.645, 16.664], ["Ni", 1.012, 4.946, 17.789], ["Al", 1.012, 2.479, 17.794], ["Ni", 3.037, 3.304, 18.961], ["Al", 3.037, 0.82, 18.977], ["Al", 1.012, 4.137, 20.139], ["Ni", 1.012, 1.663, 20.144], ["Al", 3.037, 2.486, 21.306], ["Ni", 3.037, 0.006, 21.314], ["Al", 1.012, 0.832, 22.478], ["Ni", 1.012, 3.312, 22.482]], "upper_crystal": {"fills_the_heights_above_A": 23.064, "vectors_A": [[-4.05, 0.0, 0.0], [0.0, -4.9602, 0.0], [2.025, -1.6534, 1.1691]], "atoms_A": [["Ni", 1.012, 4.963, 17.803], ["Al", 1.012, 4.136, 20.141]]}}, "run_times": ["r²SCAN relaxation between two leads, in our DFT code (58 atoms): 12 s on one H200.", "r²SCAN relaxation of a bicrystal and its third vector, in our DFT code, 2 runs (88 to 176 atoms): 34 to 77 s each on 32 vCPUs (AMD EPYC).", "r²SCAN relaxation of a bicrystal and its third vector, in our DFT code, 2 runs (88 to 176 atoms): 11 s each on one H200.", "r²SCAN relaxation between two leads, in our DFT code, 2 runs (116 to 232 atoms): 23 to 35 s each on one H100.", "r²SCAN transmission in our DFT code, 4 runs (86 to 344 atoms): 40 to 423 s each on one H100.", "PBEsol transmission in our DFT code, 3 runs (86 to 344 atoms): 59 to 302 s each on one H100.", "LAK transmission in our DFT code, 3 runs (86 to 344 atoms): 68 to 1,186 s each on one H100.", "PBEsol transmission in our DFT code (86 atoms): 1,078 s on 32 vCPUs (Intel Xeon).", "LAK transmission in our DFT code (86 atoms): 248 s on 32 vCPUs (AMD EPYC).", "r²SCAN relaxation of a bicrystal and its third vector, in our DFT code, 2 runs (44 atoms): 21 to 56 s each on 16 vCPUs (AMD EPYC).", "r²SCAN relaxation between two leads, in our DFT code (58 atoms): 137 s on 32 vCPUs (Intel Xeon)."]}